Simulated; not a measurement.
{"formula": "Rb2CuAuBr6", "space_group": "I4/mmm", "property": "lattice thermal conductivity", "of": {"temperature_K": 300}, "method": {"name": "the phonons' Boltzmann equation by relaxation times, with three-phonon and isotope scattering, and wave-like tunnelling between branches, on forces from r²SCAN+rVV10", "program": "The DFT code and phono3py 4.13, with our own scripts for the force constants", "known_error": "In our tests near 300 K, some in PBEsol, crystals that were too anharmonic for this method or had imaginary modes came out at 0.3 to 4 times the measured value."}, "notes": ["Cu and Au are ordered here on sites with like surroundings, over which a real sample may mix them at random. The conductivity is the ordered model's. Scattering by disorder is left out, so the disordered alloy's may be several times lower, above all where it mixes unlike masses.", "An element's sites are numbered in the order in which the structure lists them.", "Wavevectors q are in the reciprocal axes of the conventional cell.", "The values leave out spin–orbit coupling.", "The remaining notes are on the crystal's structure and ground state.", "r²SCAN+rVV10 puts Cu's and Ag's filled d levels too high, so such a compound's gap is typically 1 to 2 eV too narrow, and can close."], "caution": "Some of these results are doubtful; see the notes after them.", "structure": {"cell": {"a": 7.419, "c": 10.958}, "sites": [["Rb", "4d", 0, 0.5, 0.25], ["Cu", "2a", 0, 0, 0], ["Au", "2b", 0, 0, 0.5], ["Br", "4e", 0, 0, 0.2115], ["Br", "8h", 0.2619, 0.2619, 0]], "relaxed_in": "r²SCAN+rVV10", "starting_structure": "a calculated one from the Open Quantum Materials Database"}, "values": {"conductivity_W_per_m_K": null}, "ground_state": {"method": "r²SCAN+rVV10", "program": "dft", "energy_above_hull_meV_per_atom": 0, "magnetic_order": "none"}, "notes_on_the_results": {"notes": ["The conductivity isn't settled, since the fitted force constants give imaginary phonons, among them a long sound wave of 2i cm⁻¹ at q = (0, 0, 1/6) (in the Brillouin zone of I4/mmm), moving the atoms mostly perpendicular to c, with 59% of its kinetic energy on Br (40% on Br2 and 19% on Br1), 19% on Au and 15% on Rb, which may be the fit's error or a real instability.", "With the imaginary modes simply left out, phono3py gives 0.24 W/(m K) at 300 K, as a mean over directions, with principal values from 0.15 to 0.29. That is by relaxation times and tunnelling, and without four-phonon scattering. It may be far off, and counts as no value. In our test in DFT, five real crystals with modes of up to 110i cm⁻¹ came out at 0.3 to 1.9 times their measured conductivities.", "In its harmonic spectrum, by frozen waves, a mode at Γ or on the zone's boundary is too soft, beside the calculation's noise, to be sure of its frequency or that it's real."]}, "run_times": {"this_property": ["Drawing of randomly displaced supercells: 1 s on 4 vCPUs (AMD EPYC).", "r²SCAN+rVV10 single point, 86 runs: from 10 s (30 atoms, 24 k-points) to 98 s (50 atoms, 24 k-points) on 16 vCPUs, summing to 49 min.", "r²SCAN DFPT permittivity and Born charges with their ground state (10 atoms, 5×5×5 k-mesh, 14×14×14 k-mesh for the density and further k-points of its own for the field's response): 65 s on 16 vCPUs (AMD EPYC).", "phono3py, harmonic phonons, after a fit of force constants to given forces (10 atoms, 810 q-points): 15 s on 16 vCPUs (AMD EPYC).", "phono3py, phonon Boltzmann transport by relaxation times with three-phonon scattering, after a fit of force constants to given forces (10 atoms, 810 q-points): 64 s on 16 vCPUs (AMD EPYC).", "Together these used 14 vCPU-hours."]}}